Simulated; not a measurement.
{"formula": "Cs2FeMoS4", "space_group": "Fddd", "property": "refractive index and optical absorption", "method": {"name": "r²SCAN+rVV10 by independent particles, moved to HSE06's gap, without excitons, local fields, phonons or spin–orbit coupling", "program": "dft", "known_error": "We have no test on magnets, and in our tests on 54 other crystals with direct gaps over 1.2 eV, it missed the refractive index measured below the gap by 3% on average."}, "notes": ["HSE06 can open a false gap in a magnetic chalcogenide, pnictide or intermetallic compound of V, Cr, Fe, Co or Ni that is really a metal, or make a real gap far too wide: in one of our tests three times the measured one.", "The onsets share the error of HSE06's gap. In our tests on 44 magnetic insulators of 3d metals, HSE06 missed the measured gap, mostly an edge of absorption, by 0.7 eV on average, and was usually too wide.", "Coordinates of k are in the reciprocal axes of the conventional cell.", "The remaining notes are on the crystal's structure and ground state.", "r²SCAN's large moments can open a gap in a chalcogenide or pnictide of Fe, Co or Ni that is really a metal, as FeSe is, though a real gap may also be over twice as wide.", "r²SCAN+rVV10 can choose the wrong magnetic order, or give one to a crystal that really has none."], "caution": "Some of these results are doubtful; see the notes after them.", "values": {"refractive_index_at_long_wavelengths": 2.35, "electronic_permittivity": 5.53, "refractive_index_at_589_nm": 2.15, "refractive_index_at_589_nm_by_polarisation": {"along a": 2.21, "along b": 2.14, "along c": 2.14}, "birefringence_at_long_wavelengths": 0.484, "birefringence_at_589_nm": 0.077, "abbe_number": null, "onset_of_direct_absorption_at_1_per_μm_eV": 1.11, "onset_above_band_gap_eV": 0.02, "onset_of_direct_absorption_at_10_per_μm_eV": 1.91, "direct_absorption_at_589_nm_per_μm": 5.1, "efficiency_of_an_ideal_solar_cell_0.5_μm_thick_by_direct_absorption_percent": 30.1}, "structure": {"origin_choice": 2, "cell": {"a": 5.586, "b": 13.811, "c": 24.428}, "sites": [["Cs", "16g", 0.125, 0.125, 0.4485], ["Fe", "8a", 0.125, 0.125, 0.125], ["Mo", "8b", 0.125, 0.125, 0.625], ["S", "32h", 0.1274, 0.2829, 0.9265]], "relaxed_in": "r²SCAN+rVV10", "starting_structure": "a guess, made by putting other elements into another crystal's structure, and relaxing or resizing it with learned potentials"}, "ground_state": {"method": "r²SCAN+rVV10", "program": "dft", "energy_above_hull_meV_per_atom": 15, "magnetic_order": "ferrimagnetic", "kind_of_order_is_decided_in_this_method": false}, "notes_on_the_results": {"notes": ["Every transition is moved up by 0.89 eV, which makes the least direct gap 1.10 eV, as in HSE06. That is also its band gap, to within 0.02 eV.", "The transition across r²SCAN+rVV10's least direct gap, at a point near k = (0.5, 0.02, 0.07), is weak: its Kane energy 2|p|²/m is 0.03 eV, as a mean over polarisations (0.00 along a, 0.05 along b and 0.04 along c). That is summed over the 2 transitions within about 0.03 eV of the lowest. The first transition at that point whose mean Kane energy is 1 eV or more lies 2.31 eV higher.", "Some polarisation reaches 1 per μm at 1.10 eV, and at 1.20 eV all of them do, a spread of 0.10 eV. By axis, it is first reached at 1.20 eV along a, 1.10 eV along b and 1.10 eV along c.", "Up to 8 eV, the mean ε₂, smoothed by 0.1 eV, has 6 peaks, of which the lowest in energy and the most prominent are 1.2 at 1.3 eV, 4.9 at 3.2 eV, 5.2 at 4.4 eV and 5.3 at 6.5 eV.", "Light of 589 nm lies above the direct gap, so the index there is the real part of a complex one, which we haven't tested and which can change fast with the wavelength. The mean index doesn't rise from 656 nm to 486, where it is 2.51 and 2.40, so it has no Abbe number.", "Sunlight (AM1.5G) offers 44.4 mA/cm² above the band gap of 1.09 eV, of which a film 500 nm thick on a mirror, with no reflection at its front, absorbs 41.2. With only the radiative loss of a perfect absorber with that gap, a film's efficiency would be 30.1%. That is as uncertain as the absorption near the edge.", "The shift exceeds the gap that it corrects, so the strength of the absorption near the edge is uncertain. Where that absorption is strong, the index is uncertain too, even at long wavelengths. In a magnet one shift for all transitions is crude, and those within an ion's own shell, which colour many such crystals, are missing.", "The remaining notes are on the crystal's structure and ground state.", "The magnetic order is undecided, since the lowest states are too close to rank with confidence."]}, "run_times": {"this_property": ["HSE06 single point with band energies (16 atoms, 24 k-points, bands at 3 k-points, spin-polarised): 72 s on 16 vCPUs (Intel Xeon).", "r²SCAN+rVV10 single point with independent-particle optics (16 atoms, 80 k-points, 40-point k-mesh for the optics, 177 bands, k·p interpolation between the k-points, spin-polarised): 89 s on 16 vCPUs (Intel Xeon).", "r²SCAN+rVV10 single point with independent-particle optics (16 atoms, 80 k-points, 1 k-point for the optics, 41 empty bands, spin-polarised): 45 s on 16 vCPUs (Intel Xeon).", "Together these used 55 vCPU-minutes."]}}